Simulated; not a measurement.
{"formula": "Ba4Bi2O", "space_group": "P2_1/m", "property": "Seebeck coefficient against doping and temperature", "of": {"carriers": "holes"}, "method": {"name": "Boltzmann equation at a constant relaxation time, on r²SCAN's bands with spin–orbit coupling and without rVV10", "program": "The DFT code and BoltzTraP2 26.3.1", "known_error": "In our tests on 18 doped crystals with gaps under 1 eV in r²SCAN, it missed 76 measured coefficients by 24 μV/K in the median, and nine in ten by under 100. Our checks add no k-points between the lines that a note describes, so a value can occasionally be off by several times what they show, above all where many bands cross near an edge, as in a supercell."}, "notes": ["Each mass is that of one parabolic band with as many holes and the same conductivity or Seebeck coefficient. Those are of the holes alone, and count the undoped crystal's own among them.", "The values without an axis are for grains of all orientations side by side. In so low a symmetry the axes are the conductivity's principal ones, which are found anew at each doping and temperature.", "While one sign of carrier conducts, the coefficient depends on how the relaxation time changes with energy, and not on its length. The second set of values has scattering in proportion to the density of states, which in doped crystals missed measurements by more, nearly always falling short, and sometimes had the wrong sign.", "The highest power factor is sought among the dopings of 10¹⁷ to 10²¹ per cm³ that give the coefficient the carriers' own sign, and leave the Fermi level within 0.5 eV of the gap.", "Doping only moves the Fermi level in the static crystal's bands, which is crude at 10²¹ per cm³. Phonon drag and polarons are left out, and whether the crystal can be so doped or so heated isn't calculated.", "The remaining notes are on the crystal's structure and ground state.", "The ground state's two gaps alone don't show whether spin–orbit coupling has inverted the bands.", "Without spin–orbit coupling, the gap in r²SCAN+rVV10 of a compound of Pb, Bi or Po can be far wider than the real one, as it is in PbTe and Bi₂Te₃.", "With spin–orbit coupling a gap in r²SCAN+rVV10 is usually too narrow, unless the bands are inverted, so it needn't be nearer the real one than the gap without."], "caution": "Some of these results are doubtful; see the notes after them.", "structure": {"cell": {"a": 7.297, "b": 7.651, "c": 10.478, "beta": 111.38}, "sites": [["Ba", "2e", 0.0863, 0.25, 0.3512], ["Ba", "2e", 0.1312, 0.25, 0.9513], ["Ba", "4f", 0.4808, 0.5025, 0.731], ["Bi", "2e", 0.7009, 0.25, 0.0391], ["Bi", "2e", 0.8061, 0.25, 0.5858], ["O", "2e", 0.2983, 0.25, 0.2117]], "relaxed_in": "r²SCAN+rVV10", "starting_structure": "a calculated one from the Alexandria database"}, "values": {"net_doping_per_cm3": [1e+18, 1e+19, 1e+20, 1e+21], "seebeck_coefficient_microvolt_per_K": {"300 K": [432, 243, 97, 23], "600 K": [530, 350, 172, 43], "900 K": [39, 368, 224, 66]}, "seebeck_coefficient_with_scattering_by_density_of_states_microvolt_per_K": {"300 K": [354, 167, 35, -21], "600 K": [431, 266, 92, -26], "900 K": [-102, 261, 143, -10]}, "seebeck_coefficient_by_axis_microvolt_per_K": {"best conducting": {"300 K": [437, 247, 97, 6], "600 K": [538, 347, 166, 20], "900 K": [246, 384, 212, 44]}, "second": {"300 K": [415, 226, 87, 43], "600 K": [516, 344, 174, 67], "900 K": [-72, 354, 236, 89]}, "third": {"300 K": [472, 281, 122, 45], "600 K": [525, 389, 206, 73], "900 K": [-235, 319, 259, 97]}}, "conductivity_over_relaxation_time_1e18_per_ohm_m_s": {"300 K": [0.058, 0.55, 4.1, 17], "600 K": [0.039, 0.37, 3.2, 15], "900 K": [0.11, 0.27, 2.3, 12]}, "conductivity_over_relaxation_time_by_axis_1e18_per_ohm_m_s": {"best conducting": {"300 K": [0.11, 1.0, 7.9, 28], "600 K": [0.073, 0.7, 6.0, 23], "900 K": [0.14, 0.49, 4.2, 19]}, "second": {"300 K": [0.057, 0.52, 3.3, 17], "600 K": [0.034, 0.33, 2.6, 15], "900 K": [0.12, 0.25, 2.0, 12]}, "third": {"300 K": [0.01, 0.1, 1.0, 6.6], "600 K": [0.0096, 0.091, 0.87, 5.8], "900 K": [0.062, 0.087, 0.71, 5.0]}}, "undoped_seebeck_coefficient_microvolt_per_K": {"300 K": -279, "600 K": -135, "900 K": -95}, "undoped_seebeck_coefficient_with_scattering_by_density_of_states_microvolt_per_K": {"300 K": -772, "600 K": -328, "900 K": -189}, "undoped_seebeck_coefficient_by_axis_microvolt_per_K": {"best conducting": {"300 K": -479, "600 K": -280, "900 K": 120}, "second": {"300 K": 493, "600 K": 220, "900 K": -197}, "third": {"300 K": -978, "600 K": -479, "900 K": -306}}, "undoped_conductivity_over_relaxation_time_1e18_per_ohm_m_s": {"300 K": 6.2e-06, "600 K": 0.0079, "900 K": 0.11}, "undoped_conductivity_over_relaxation_time_by_axis_1e18_per_ohm_m_s": {"best conducting": {"300 K": 7.7e-06, "600 K": 0.0091, "900 K": 0.13}, "second": {"300 K": 6.2e-06, "600 K": 0.009, "900 K": 0.12}, "third": {"300 K": 4.6e-06, "600 K": 0.0054, "900 K": 0.071}}, "undoped_carriers_of_each_sign_per_cm3": {"300 K": 40000000000000.0, "600 K": 8.2e+16, "900 K": 1.7e+18}, "fermi_level_below_the_valence_band_top_eV": {"300 K": [-0.06, 0.0, 0.09, 0.29], "600 K": [-0.2, -0.08, 0.06, 0.27], "900 K": [-0.31, -0.19, -0.01, 0.24]}, "conductivity_mass_in_electron_masses": {"300 K": [0.49, 0.51, 0.69, 1.7], "600 K": [0.74, 0.75, 0.89, 1.9], "900 K": [1.1, 1.1, 1.2, 2.3]}, "seebeck_mass_in_electron_masses": {"300 K": [0.62, 0.64, 0.74, 0.77], "600 K": [0.75, 0.76, 0.8, 0.72], "900 K": [0.83, 0.83, 0.85, 0.75]}, "highest_power_factor_over_relaxation_time_1e10_W_per_m_K2_s": {"300 K": 4.1, "600 K": 9.3, "900 K": 12}, "doping_at_that_power_factor_per_cm3": {"300 K": 4e+19, "600 K": 1e+20, "900 K": 2e+20}, "seebeck_coefficient_at_that_power_factor_microvolt_per_K": {"300 K": 142, "600 K": 159, "900 K": 175}, "gap_of_these_bands_eV": 0.62}, "ground_state": {"method": "r²SCAN+rVV10", "program": "dft", "energy_above_hull_meV_per_atom": 51, "magnetic_order": "none"}, "notes_on_the_results": {"notes": ["The undoped crystal's own electrons and holes change the coefficient by 10 μV/K or more up to 10¹⁸ per cm³ at 600 K and up to 10¹⁹ at 900 K, and the second set's often at heavier doping and lower temperature too. Those values hang on the gap, and on giving electrons and holes the same relaxation time. r²SCAN usually makes a gap too narrow. HSE06 gives these bands a gap of 0.61 eV.", "The bands have a gap of 0.62 eV, against a gap of 1.02 eV without spin–orbit coupling.", "Within 0.3 eV of their top, the valence bands have maxima at Γ (one valley) and at Γ (one valley, 0.23 eV lower).", "The sums count the calculated bands' states within 1.2 eV of the band edges, with BoltzTraP2's limit on the Fermi function's argument (fd._FD_XMAX) set to 60. For the second set, our script finds the mean squared velocity at each energy in bins of 0.005 meV, on up to eight randomly shifted k-meshes.", "BoltzTraP2 interpolated the bands from 628 k-points that symmetry leaves distinct, and misses further points near the edges by about 1 meV. The crystal's lattice planes lie up to 9.8 Å apart, so each k-point near a band edge was put on a line of 12 across the zone, at right angles to those planes. As a check, the sums were repeated with lines of half as many, and with a Fourier series that is smoother from one line to the next, each time with other random shifts. That changes the given tables of Seebeck coefficients and conductivities by 1% or less, with a coefficient's size taken as at least 86 μV/K and at most 500.", "The undoped values hang on the gap, and the coefficient above all on the assumption that electrons and holes have the same relaxation time. At 300 and 600 K they hold only for a perfect crystal, since a real one's defects can outnumber so few carriers.", "The remaining notes are on the crystal's structure and ground state.", "The crystal lies 51 meV per atom above another structure of this formula, one from the Materials Project in space group I4mm."]}, "run_times": {"this_property": ["r²SCAN single point (14 atoms, 24 k-points): 16 s on 4 vCPUs (AMD EPYC).", "r²SCAN single point (14 atoms, 72 k-points): 11 s on 16 vCPUs (AMD EPYC).", "r²SCAN single point with band energies (14 atoms, 24 k-points, bands at 55 k-points): 12 s on 16 vCPUs (AMD EPYC).", "r²SCAN single point with band energies (14 atoms, 24 k-points, bands at 5 k-points): 13 s on 4 vCPUs (AMD EPYC).", "r²SCAN+SOC single point with band energies, 4 runs (14 atoms, 24 k-points): from 11 s (bands at 5 k-points) to 87 s (bands at 82 k-points) on 16 vCPUs, summing to 3.7 min.", "r²SCAN+SOC single point with band energies, 2 runs (14 atoms, 24 k-points, bands at 229 k-points): 7.0 to 7.5 min each on 16 vCPUs (Intel Xeon).", "BoltzTraP2, band interpolation and Boltzmann transport, 3 runs (14 atoms, 16 bands): from 16 s to 41 s (both of those: 628 irreducible k-points) on 4 vCPUs (AMD EPYC), summing to 93 s.", "BoltzTraP2, band interpolation and search for valleys (14 atoms, 16 bands, 176 irreducible k-points): 4 s on 4 vCPUs (AMD EPYC).", "Together these used 5.1 vCPU-hours."]}}